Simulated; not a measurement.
{"formula": "BaPuCl4", "space_group": "C2/c", "property": "relaxed structure and formation energy", "method": {"name": "r²SCAN+rVV10", "program": "dft", "known_error": "On compounds of Pa to Cm in our tests, with or without rVV10, it missed over 50 measured formation enthalpies by 0.07 to 0.08 eV per atom and 147 volumes by 2.2% on average."}, "notes": ["A learned potential took the relaxation's first steps, and DFT finished it. No distortion of lower symmetry was looked for, except any that an order of spins or orbitals brings, so the crystal may be unstable against one.", "The values with spin–orbit coupling rest on a further run, with no atom moved and the spins started along c. All the others leave it out. With Pa to Cm we haven't tested the coupling's effect on the formation energy against measurement, and it can differ much between functionals and between programs.", "The hull is built from a list of measured and predicted phases of these elements, in the same method. Most of those were relaxed by a learned potential and then loosely by DFT, which in a few left the potential's cell as it was.", "In our tests the cohesive energies of Th to Cm missed by up to 1 eV per atom.", "The density takes Pu's mass number as 244.", "A label such as Cl1 counts that element's sites, in the structure's order.", "The formation energy is relative to bcc Ba, distorted δ-Pu (not its usual form, antiferromagnetic in r²SCAN+rVV10, unlike the real metal) and Cl₂ molecules.", "Our list of phases has no other structure of this formula, so none was compared.", "A partly filled 5f shell has several states in r²SCAN, and a calculation can end in one that is up to 0.1 eV per atom above the lowest, with another gap and another ranking of the magnetic orders. In our tests, r²SCAN put plutonium's dihalides, Pu₂Cl₅ and Pu₂Br₅ 50 to 150 meV per atom below mixtures of the metal and the trihalide. That is doubtful, since a study of the phase diagram of Pu and PuCl₃ found no lower chloride (Los Alamos report LADC-5728).", "The moments on plutonium are the spins alone, without the orbital moment, which opposes the spin and is usually as large or larger. The real moments on plutonium, and their order, may be quite different, or they may vanish. With five 5f electrons plutonium's real moment is about 1 μB at most, and with six it is zero, so a larger spin here doesn't mean a larger real moment.", "Plutonium has no stable isotope, so this crystal is radioactive.", "Its two gaps alone don't show whether spin–orbit coupling has inverted the bands.", "With spin–orbit coupling a gap in r²SCAN+rVV10 is usually too narrow, unless the bands are inverted, so it needn't be nearer the real one than the gap without.", "r²SCAN+rVV10 can choose the wrong magnetic order, or give one to a crystal that really has none."], "caution": "Some of these results are doubtful; see the notes after them.", "structure": {"cell": {"a": 9.168, "b": 13.304, "c": 6.617, "beta": 121.75}, "sites": [["Ba", "4e", 0, 0.1374, 0.25], ["Pu", "4e", 0, 0.5021, 0.25], ["Cl", "8f", 0.1109, 0.3275, 0.5766], ["Cl", "8f", 0.2045, 0.0602, 0.7784]], "relaxed_in": "r²SCAN+rVV10", "before_relaxation": {"source": "a calculated one from the Alexandria database", "space_group": "C2/c", "cell": {"a": 9.331, "b": 13.558, "c": 6.666, "beta": 121.85}, "sites": [["Ba", "4e", 0, 0.138, 0.25], ["Pu", "4e", 0, 0.5027, 0.25], ["Cl", "8f", 0.1121, 0.3308, 0.5742], ["Cl", "8f", 0.2073, 0.0587, 0.7775]]}}, "values": {"formation_energy_eV_per_atom": -2.688, "energy_above_hull_meV_per_atom": 6, "cohesive_energy_eV_per_atom": 4.55, "band_gap_eV": 0.64, "gap_is_direct": true, "least_direct_gap_eV": 0.64, "density_g_per_cm3": 5.06, "volume_Å3_per_atom": 28.6, "magnetic_order": "ferromagnetic", "kind_of_order_is_decided_in_this_method": false, "net_moment_μB_per_formula_unit": 6.0, "formation_energy_with_spin_orbit_eV_per_atom": -2.639, "band_gap_with_spin_orbit_eV": 0.33, "dimensions_of_bonding": 3, "is_polar": false, "nearest_neighbours_Å": {"Pu–Cl": 2.93, "Ba–Cl": 3.13}, "neighbours": {"Ba": "8 Cl (2 at 3.13, 4 at 3.15 and 2 at 3.18 Å)", "Pu": "8 Cl (2 at 2.93, 2 at 2.95 and 4 at 2.96 Å) and 2 Pu at 3.31 Å [PuCl₈ square antiprism]", "Cl1": "2 Pu at 2.95 and 2.96 Å and 2 Ba at 3.13 and 3.15 Å", "Cl2": "2 Pu at 2.93 and 2.96 Å and 2 Ba at 3.15 and 3.18 Å"}, "lowest_mixture_of_other_formulas": [{"formula": "Ba8Pu7Cl34", "space_group": "I4/m", "share_of_atoms": 0.907, "formation_energy_eV_per_atom": -2.782, "structure_is_by_analogy": true}, {"formula": "BaCl2", "space_group": "Pnma", "share_of_atoms": 0.056, "formation_energy_eV_per_atom": -3.03, "structure_is_from": "the Materials Project"}, {"formula": "Pu", "share_of_atoms": 0.037}], "energy_above_that_mixture_meV_per_atom": 6}, "notes_on_the_results": {"notes": ["Through its 8 Cl, Ba shares faces with 2 Pu, edges with 4 Ba and 3 Pu, and corners with 4 Pu. Through its 8 Cl, Pu shares faces with 2 Ba and 2 Pu, edges with 3 Ba, and corners with 4 Ba.", "The magnetic order is undecided, since the lowest states are too close to rank with confidence.", "The band gap is direct, at the zone-boundary point k = (0, 1, 0). Both edges of the gap belong to the majority spin. r²SCAN puts the filled 5f levels of plutonium too high and the empty ones too low, so the real gap may be much wider than r²SCAN's, as it was by 1.5 to 2 eV in our tests of three dioxides. Here k is in the reciprocal axes of the conventional cell.", "A run with spin–orbit coupling can settle in several states, so it was started both afresh and from the saved density of a run without the coupling. The start from the density gives the values with the coupling, since it ended 7 meV per Pu atom below the fresh start, which had a gap of 0.49 eV. These starts can't rule out a still lower state. Each run that read the density was on the DFT code, and its time includes a repeat of the run that saved it."]}, "run_times": {"relaxation_and_ground_state": ["The learned potential PET-OMat, first guess at the structure, which DFT may not use (12 atoms): 9 s on 4 vCPUs (Intel Xeon).", "r²SCAN+rVV10 single point, 4 runs (12 atoms, spin-polarised): from 3.2 min (36 k-points, light settings) to 8.8 min (36 k-points) on 4 vCPUs (Intel Xeon), summing to 23 min.", "r²SCAN+rVV10 single point, 15 runs (spin-polarised): from 25 s (24 atoms, 24 k-points, light settings) to 9.3 min (12 atoms, 192 k-points) on 16 vCPUs, summing to 46 min.", "r²SCAN+rVV10 single point, 2 runs (spin-polarised): 16 min (24 atoms, 72 k-points) and 62 min (48 atoms, 48 k-points) on 32 vCPUs (Intel Xeon).", "r²SCAN+rVV10 relaxation, 2 runs (spin-polarised): 6.0 min (12 atoms, 60 k-points, 5 steps) and 9.4 min (24 atoms, 32 k-points, 2 steps) on 16 vCPUs (Intel Xeon).", "r²SCAN+rVV10 single point, with its SCF unconverged (48 atoms, 48 k-points, spin-polarised): 47 min on 16 vCPUs (Intel Xeon).", "r²SCAN+rVV10 single point with band energies, 3 runs (12 atoms, spin-polarised): from 2.4 min (36 k-points, bands at 14 k-points) to 6.4 min (192 k-points, bands at 25 k-points) on 16 vCPUs (Intel Xeon), summing to 14 min.", "r²SCAN+rVV10+SOC single point with band energies, 2 runs (12 atoms, 36 k-points): 1.9 min (bands at 14 k-points) and 9.7 min (with a search for the band edges over many further k-points) on 16 vCPUs.", "r²SCAN+rVV10+SOC single point with band energies, 2 runs (12 atoms, 36 k-points): 26 min (bands at 14 k-points) and 60 min (with a search for the band edges over many further k-points) on 4 vCPUs (Intel Xeon).", "Together these used 85 vCPU-hours."]}}